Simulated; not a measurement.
{"formula": "Pb2MnTeO6", "space_group": "Fm-3m", "property": "lattice thermal conductivity", "of": {"temperature_K": 300}, "method": {"name": "harmonic phonons by finite displacements in r²SCAN+U", "program": "Our DFT code for the forces and phonopy 4.13 for the interpolation, with our own scripts for the force constants and sums", "known_error": "In our tests of r²SCAN, 11 of 136 crystals with a measured structure had an imaginary mode, and in 7 crystals whose lowest mode was at 20i to 73i cm⁻¹, VASP's lay within 9 cm⁻¹ of it."}, "notes": ["Its magnetic state has less symmetry than its space group, as has any distortion that comes with it, which can split modes, and where it makes two kinds of one named point, the softer is listed.", "The vibrations are calculated without spin–orbit coupling, which can shift them with such heavy atoms.", "The remaining notes are on the crystal's structure and ground state.", "In our tests on oxides, the gap in r²SCAN with a U missed measured ones by 0.5 eV on average, and was about as often too wide as too narrow.", "With spin–orbit coupling a gap in r²SCAN+U is usually too narrow, so it needn't be nearer the real one than the gap without.", "r²SCAN+U can choose the wrong magnetic order, or give one to a crystal that really has none."], "caution": "Some of these results are doubtful; see the notes after them.", "values": {"conductivity_W_per_m_K": null}, "structure": {"cell": {"a": 8.099}, "sites": [["Pb", "8c", 0.25, 0.25, 0.25], ["Mn", "4a", 0, 0, 0], ["Te", "4b", 0.5, 0.5, 0.5], ["O", "24e", 0.262, 0, 0]], "relaxed_in": "r²SCAN+U (U = 1.7 eV on Mn)", "starting_structure": "a calculated one from the Open Quantum Materials Database"}, "ground_state": {"method": "r²SCAN+U", "program": "our DFT code", "energy_above_hull_meV_per_atom": 27, "magnetic_order": "antiferromagnetic"}, "notes_on_the_results": {"notes": ["No conductivity was calculated, since the Boltzmann equation needs every phonon to be real.", "There are imaginary modes at 4 of the 4 wavevectors that were calculated. The lowest calculated mode is 144i cm⁻¹ at Γ. It has 100% of its kinetic energy on O. O moves furthest. So the crystal would distort at 0 K, unless zero-point motion prevents it. Heat can make such a structure stable, which harmonic phonons can't show."]}, "run_times": {"this_property": ["Our DFT code, r²SCAN+U single point (20 atoms, 108 k-points, spin-polarised): 27 s on 4 vCPUs (AMD EPYC).", "Our DFT code, r²SCAN+U single point, 29 runs (spin-polarised): from 16 s (20 atoms, 108 k-points) to 42 s (40 atoms, 54 k-points) on 16 vCPUs (AMD EPYC), summing to 14 min.", "Our DFT code, PBEsol+U single point (20 atoms, 36 k-points, spin-polarised): 8 s on 4 vCPUs (AMD EPYC 9R14).", "Our DFT code, PBEsol+U relaxation, 2 runs (20 atoms, spin-polarised): 13 s (36 k-points, 5 steps) and 14 s (150 k-points, 2 steps) on 4 vCPUs (AMD EPYC).", "Our DFT code, PBEsol+U single point with band energies, 2 runs (20 atoms, 150 k-points, spin-polarised): 11 s (bands at 6 k-points) and 39 s (bands at 64 k-points) on 4 vCPUs.", "Our DFT code, PBEsol+U DFPT permittivity and Born charges with their ground state (20 atoms, 96 k-points, 384-point k-mesh for the field's response in a reduced basis, spin-polarised): 4.6 min on 16 vCPUs (Intel Xeon).", "phonopy, phonon spectrum and thermal properties from given force constants (10 atoms): 2 s on 4 vCPUs (AMD EPYC).", "phonopy, phonon density of states from given force constants (10 atoms): 2 s on 4 vCPUs (AMD EPYC).", "Together these used 5.2 vCPU-hours."]}}